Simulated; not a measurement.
{"formula": "ThSiO4", "space_group": "I4_1/amd", "property": "orbital make-up of the electronic states", "method": {"name": "r²SCAN, with Löwdin's projections of the states", "program": "our DFT code", "known_error": "In our tests on 61 crystals, our DFT code and VASP agreed within 0.05 eV on a centre and 1 point on a share nine times in ten, but another choice of orbitals often changes a share by 10 to 60% of itself, and typically moves a centre by 0.1 eV, or by 0.3 for an early metal's d and 0.7 for a metal's p."}, "notes": ["Our DFT code projects the states on free atoms' orbitals, made orthogonal by Löwdin's method, and our own script averages over energy, so counts and shares are approximate.", "A shell's centre is the mean energy of the middle 80% of its filled states, over all its element's atoms, and its marks are the means around their 10% and 90% points. Its count includes its share of the bonds, so a formally empty shell has one too.", "What a shell has below the lowest energy that is counted, as in the 2s bands of N, O and F, is left out, so its count can be short.", "Energies are from the valence-band top, and states are counted down to −12 eV. A shell may have gaps between its marks, so its centre is a mean and needn't be a level. Weight in a distant band can pull a mark far out, and the centre too.", "The shares of the highest filled and the lowest empty state are means over any states that are degenerate with them. Those within 0.3 eV can differ, since a flatter band nearby can outweigh that state.", "In reality the 5f states of Th are much changed by spin–orbit coupling and by correlation, which are left out, so their figures are only a rough guide.", "The rest of the states lies in shells that aren't named, such as most elements' outer s, or in no orbital, as between the atoms. Most metals' empty p shells aren't projected on, so their neighbours' counts and shares take in part of that weight.", "The d shell of Th is wide enough to take in part of the neighbours' states, so its weight in the filled states can be too high.", "The f shell of Th is empty in the free atom, so its count is mixed in from other states, and its weight in the filled states depends much on the projection.", "r²SCAN puts the empty f levels of Th too low, so their share of the lowest empty states can be too high.", "These states are calculated without spin–orbit coupling, which would split Th 5f and Th 6d.", "The remaining notes are on the crystal's structure and ground state.", "The gap in r²SCAN is typically 20 to 30% too narrow, by our tests."], "values": {"filled_shells": {"Th 6d": {"electrons_per_atom": 1.3, "centre_eV": -2.97, "lower_mark_eV": -5.1, "upper_mark_eV": -1.3}, "Th 5f": {"electrons_per_atom": 0.6, "centre_eV": -1.91, "lower_mark_eV": -4.3, "upper_mark_eV": -0.6}, "Si 3p": {"electrons_per_atom": 0.8, "centre_eV": -3.75, "lower_mark_eV": -4.4, "upper_mark_eV": -2.2}, "O 2p": {"electrons_per_atom": 4.9, "centre_eV": -2.12, "lower_mark_eV": -4.6, "upper_mark_eV": -0.5}}, "shares_within_0.3_eV_of_the_valence_band_top_percent": {"O 2p": 94, "Th 5f": 2, "the rest": 3}, "shares_within_0.3_eV_of_the_conduction_band_bottom_percent": {"Th 5f": 86, "Th 6d": 8, "O 2p": 1, "the rest": 4}, "shares_of_the_highest_filled_state_percent": {"O 2p": 94, "Th 5f": 2, "the rest": 4}, "shares_of_the_lowest_empty_state_percent": {"Th 5f": 61, "Th 6d": 14, "the rest": 26}}, "structure": {"origin_choice": 2, "cell": {"a": 7.151, "c": 6.328}, "sites": [["Th", "4a", 0, 0.75, 0.125], ["Si", "4b", 0, 0.25, 0.375], ["O", "16h", 0, 0.0738, 0.2098]], "relaxed_in": "r²SCAN", "starting_structure": "a measured one from the Crystallography Open Database"}, "ground_state": {"method": "r²SCAN", "program": "our DFT code", "energy_above_hull_meV_per_atom": 0, "magnetic_order": "none"}, "run_times": {"this_property": ["Our DFT code, r²SCAN single point with density of states (12 atoms, 6×6×6 k-mesh, 12×12×12 k-mesh for the density of states): 9 s on 16 vCPUs (AMD EPYC)."]}}